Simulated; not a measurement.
{"formula": "InNpI6", "space_group": "C2", "property": "band gap", "method": {"name": "HSE06, without phonons or spin–orbit coupling", "program": "dft", "known_error": "We have no test on such magnets, and in our tests on four magnetic dioxides of actinides HSE06 missed the measured gap by 0.3 eV on average."}, "notes": ["Whether the gap is direct is judged in the zone of the magnetic cell, which is twice as large as the crystal's primitive cell and folds its bands.", "HSE06 with spin–orbit coupling isn't set up here for magnets.", "Spin–orbit coupling, which is left out, splits a partly filled f shell, and may change this gap markedly.", "The remaining notes are on the crystal's structure and ground state.", "A partly filled 5f shell has several states in r²SCAN, and a calculation can end in one that is up to 0.1 eV per atom above the lowest, with another gap and another ranking of the magnetic orders.", "The ground state's moments on neptunium are the spins alone, without the orbital moments that spin–orbit coupling brings. The real moments on neptunium, and their order, may be quite different, or they may vanish.", "r²SCAN puts the filled 5f levels of neptunium too high and the empty ones too low, so the real gap may be much wider than r²SCAN's, as it was by 1.5 to 2 eV in our tests of three dioxides.", "r²SCAN+rVV10 can choose the wrong magnetic order, or give one to a crystal that really has none."], "caution": "The crystal's structure or ground state is in some doubt; see the notes after the results.", "structure": {"cell": {"a": 7.48, "b": 13.081, "c": 7.348, "beta": 109.66}, "sites": [["In", "2a", 0, 0, 0], ["Np", "2a", 0, 0.3325, 0], ["I", "4c", 0.2402, 0.1576, 0.254], ["I", "4c", 0.2378, 1.0025, 0.7546], ["I", "4c", 0.2392, 0.842, 0.253]], "relaxed_in": "r²SCAN+rVV10", "starting_structure": "a calculated one from the Open Quantum Materials Database"}, "values": {"band_gap_eV": 1.99, "gap_type": "indirect", "least_direct_gap_eV": 2.06, "band_gap_with_spin_orbit_eV": null}, "ground_state": {"method": "r²SCAN+rVV10", "program": "dft", "energy_above_hull_meV_per_atom": 25, "band_gap_eV": 0.99, "band_gap_with_spin_orbit_eV": 0.71, "magnetic_order": "antiferromagnetic"}, "notes_on_the_results": {"notes": ["The remaining notes are on the crystal's structure and ground state.", "In its magnetic order, a distortion strains the crystal by up to 0.7% and shifts atoms by up to 0.03 Å, which is averaged out in the structure that is given."]}, "run_times": {"this_property": ["HSE06 single point with band energies, 2 runs (16 atoms, 12 k-points, bands at 8 k-points, spin-polarised): 21 to 25 min each on 32 vCPUs (Intel Xeon).", "PBEsol+U single point, 2 runs (16 atoms, 4 k-points, spin-polarised): 30 s to 6.4 min each on 4 vCPUs (Intel Xeon).", "PBEsol+U search for the lowest filling of the orbitals (16 atoms, 4 k-points, spin-polarised, light settings): 6.0 min on 4 vCPUs (Intel Xeon).", "Together these used 26 vCPU-hours."]}}